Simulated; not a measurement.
{"formula": "La2O2Te", "space_group": "I4/mmm", "property": "point defect", "of": {"defect": "Zr on La's site"}, "method": {"name": "r²SCAN supercell at one k-point, searched from several starting structures in PBEsol, relaxed in VASP, given its energies by single points in our DFT code, corrected for its size, and set against HSE06's band edges", "program": "VASP 6.6.1 for the supercells' structures, with our DFT code for their energies, our DFT code for the band edges and the permittivity, and pydefect 0.10.1 for the correction", "known_error": "Twenty donors' levels were 0.15 eV from measured ones on average, but the seven deeper than 0.1 eV were 0.4 off and the worst 1.4; formation energies were 0.5 eV off for Schottky and Frenkel pairs, nearly all in halides, and a like calculation of neutral oxygen vacancies was 0.8 eV off. All those tests but the oxygen vacancies' had VASP's energies for the supercells, and not our DFT code's. The cells weren't relaxed again in our DFT code, which would usually change the energies only slightly. A capture's relaxation and emission peak are more sensitive to that."}, "notes": ["Charges from +1 to −1 were calculated, in a supercell of 60 atoms whose images lie 11.7 Å apart. There, at one mean-value k-point, away from Γ, VASP relaxed seven defect structures with PBEsol, and then, with r²SCAN, the best at each charge that the defect held. A relaxation stops, often at its first step in the second functional, once it is predicted to gain under 4 meV more in the first or 8 meV in the second, and that gain is counted. One that runs out of steps may have up to 50 meV left. The size correction (after Kumagai and Oba) uses a static permittivity of 16 to 24 by axis.", "The remaining notes are on the crystal's structure and ground state.", "The gap in r²SCAN is typically 20 to 30% too narrow, by our tests.", "With spin–orbit coupling a gap in r²SCAN is usually too narrow, so it needn't be nearer the real one than the gap without."], "caution": "Some of these results are doubtful; see the notes after them.", "values": {"host_band_gap_eV": 2.78, "stable_charges": [1, 0, -1], "transition_levels": [{"charges": "+1/0", "above_valence_band_eV": 1.83, "below_conduction_band_eV": 0.95}, {"charges": "0/-1", "above_valence_band_eV": 2.74, "below_conduction_band_eV": 0.04}], "formation_energy_with_fermi_level_at_valence_band_top_eV": {"+1": -1.11, "0": 0.72, "-1": 3.46}, "formation_energy_with_fermi_level_in_mid_gap_eV": 0.28, "growth_for_these_energies": {"favours_the_defect": "most", "chemical_potentials_from_elements_at_0_K_eV": {"Zr": -0.4, "La": -1.9}, "in_equilibrium_with": ["solid La₂Te₃ (structure by analogy)", "solid ZrO (structure by analogy)", "solid ZrO₂ from the Materials Project"]}, "unpaired_electrons": {"+1": 0, "0": 1, "-1": 0}, "capture_of_a_carrier": {"charge_before": 0, "captures": "hole", "zero_phonon_line_eV": 1.83, "relaxation_energy_eV": 0.46, "mean_phonon_energy_meV": 47, "huang_rhys_factor": null, "classical_barrier_to_nonradiative_capture_eV": null, "emission_peak_if_radiative_eV": 1.37, "emission_width_at_300_K_eV": 0.41}}, "structure": {"cell": {"a": 4.131, "c": 13.159}, "sites": [["La", "4e", 0, 0, 0.3409], ["O", "4d", 0, 0.5, 0.25], ["Te", "2a", 0, 0, 0]], "relaxed_in": "r²SCAN", "starting_structure": "a measured one from the Crystallography Open Database"}, "ground_state": {"method": "r²SCAN", "program": "our DFT code", "energy_above_hull_meV_per_atom": 0, "magnetic_order": "none"}, "notes_on_the_results": {"notes": ["Aligned by the mean electrostatic potential, HSE06's valence-band top lies 0.24 eV below r²SCAN's, and its conduction-band bottom 0.06 eV above r²SCAN's, whose gap is 2.47 eV with the supercell's settings. These values leave out spin–orbit coupling, which narrows the ground state's gap by 0.19 eV. Unless it is said below, a deep level stays put while those edges move, so its depth changes by that edge's shift.", "The formation energies and levels are from single points in our DFT code with r²SCAN, at the same k-point, on the structures that VASP relaxed: the perfect cell's and the defect's at charges of +1, 0 and −1. The elements' energies are our DFT code's too, as the chemical potentials are. The structures, the spins, the orbitals that decide which states count and the relaxation that follows a capture are VASP's. So are r²SCAN's own gap and band edges above.", "At a charge of +1, it has 4 O at 2.08 Å, where La had 4 O at 2.39 Å, and lies 0.3 Å off the site. At a charge of 0, with one unpaired electron and 78% of the atoms' spin on one Zr, it has 4 O at 2.10 Å, where La had 4 O at 2.39 Å, and lies 0.4 Å off the site. At a charge of −1, it has 4 O at 2.10 Å, where La had 4 O at 2.39 Å, and lies 0.4 Å off the site.", "At a charge of 0 the defect can capture a hole from the valence-band top, which frees 1.83 eV. The atoms then move, by 3.8 amu^½ Å in mass-weighted distance, and give 0.46 eV to phonons, so the emission peaks at 1.37 eV. Of that relaxation, 0.19 eV is the correction for the cell's size, mostly for the ions' polarisation beyond it. The motion and its forces are only those within the cell. By the forces that set off that motion, the phonons' mean energy is 47 meV. That makes the band 0.35 eV wide at half its height in the cold, and 0.41 eV at 300 K. The classical barrier to capture and the Huang–Rhys factor are too sensitive to the small forces that were left on the initial structure to be given. Any error in HSE06's gap passes into these energies. Stiff modes rule the phonons' mean energy, so a Huang–Rhys factor made from it would be a lower bound. In our tests in GaN, this method's emission peaks were 0.15 to 0.9 eV too low.", "Where Zr has a partly filled d or f shell, its levels are less sure, since r²SCAN misplaces such a shell. Much of the conduction-band bottom lies on La, whose 4f levels r²SCAN misplaces, so the defect's levels are less sure than usual.", "O₂ is taken as no richer than at 1000 K and 1 bar, and all else is at 0 K. With the Fermi level less than 1.11 eV above the valence-band top its energy is below zero, so it would form until it had pushed the Fermi level back.", "The level (0/−1) lies inside r²SCAN's own conduction band, and would leave the gap if it moved with that edge to HSE06's. The level (0/−1) lies so near the conduction-band bottom that the charge −1 may not be stable. Places off the site weren't searched at a charge of +1, and so small an ion may lie lower at one. Only the nearest neighbours are listed, so longer bonds may be left out. HSE06 often makes so wide a gap too narrow, by a few tenths of an eV or, in the widest, by over 2 eV, so levels may lie further from one edge or both than is given, and one just inside the true gap may be missed. The edges' error also passes into the formation energies of charged states, and of those with a shallow or localised carrier."]}, "run_times": {"this_property": ["Our DFT code, r²SCAN single point, 5 runs: from 5 s (5 atoms, 100 k-points) to 97 s (60 atoms, 1 k-point, spin-polarised) on 4 vCPUs, summing to 4.7 min.", "Our DFT code, HSE06 single point with band energies (5 atoms, 147 k-points, bands at 4 k-points): 54 s on 16 vCPUs (AMD EPYC).", "Our DFT code, r²SCAN single point with band energies (5 atoms, 147 k-points, bands at 4 k-points): 6 s on 4 vCPUs (AMD EPYC).", "Our DFT code, r²SCAN DFPT Γ-point phonons, permittivity and Born charges with their ground state (5 atoms, 147 k-points, further k-points of its own for the field's response): 46 s on 4 vCPUs (AMD EPYC).", "pydefect, finite-size charge corrections, 8 runs: 1 to 2 s each on 4 vCPUs (AMD EPYC), summing to 15 s.", "Its runs, timed or not, include those on the perfect crystal, and any on an element, but not those behind its hull of competing phases."]}}